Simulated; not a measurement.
{"formula": "Fe2IrZn", "space_group": "P4/mmm", "property": "Bader charges", "method": {"name": "r²SCAN, with Bader's analysis of the density", "program": "our DFT code", "known_error": "In our tests on over 100 crystals, our DFT code's and VASP's mean charges of an element differed by 0.01 e in the median, and by about 0.3 e at most, in perchlorates, where our DFT code's match a calculation with all the electrons."}, "notes": ["A Bader charge is not an oxidation state: in a salt it's usually smaller, and in an alloy it also counts how the atoms share the space.", "Our own script averages the atoms' charges, and gives any maximum of the density on a bond between two like atoms of a non-metal or metalloid to those atoms.", "Electrons between the atoms, as in an electride, count as an atom's unless the density has a maximum there.", "The values leave out spin–orbit coupling.", "The remaining notes are on the crystal's structure and ground state.", "r²SCAN puts the magnetic metals Cr, Fe and Co too low in energy beside many of their compounds, so one that has been made can seem unstable, most of all where that element is among its competing phases.", "r²SCAN can give a metal moments that are too large, or that the real one lacks, and can choose the wrong order."], "values": {"mean_charges_e": {"Fe": 0.44, "Ir": -1.12, "Zn": 0.24}, "mean_basin_volumes_Å3": {"Fe": 11.0, "Ir": 19.0, "Zn": 11.0}}, "structure": {"cell": {"a": 3.665, "c": 3.87}, "sites": [["Fe", "2e", 0, 0.5, 0.5], ["Ir", "1a", 0, 0, 0], ["Zn", "1c", 0.5, 0.5, 0]], "relaxed_in": "r²SCAN", "starting_structure": "a calculated one from the Alexandria database"}, "ground_state": {"method": "r²SCAN", "program": "our DFT code", "energy_above_hull_meV_per_atom": 61, "magnetic_order": "ferromagnetic"}, "run_times": {"this_property": ["Our DFT code, r²SCAN single point with Bader charges (4 atoms, 3,888 k-points, spin-polarised): 73 s on 4 vCPUs (Intel Xeon)."]}}